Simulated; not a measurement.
{"formula": "ScHf2Co3", "space_group": "P4/mmm", "property": "phonon-limited electrical resistivity", "method": {"name": "An attempt at harmonic phonons and their coupling to each spin's electrons by linear response in PBEsol, without spin–orbit coupling, and then at the Boltzmann equation with the spins held as they came out, whose result our own script scales to the converged plasma energies", "program": "dft"}, "notes": ["Magnons and disorder of the spins are left out. They add to the resistivity and mix the two spins' currents, the more so the nearer the ordering temperature is, which isn't calculated here.", "These numbers are for spins that are held in order, which can itself make directions differ. If the real crystal orders only below 300 K, or not at all, then at 300 K its current isn't polarised, and any disordered moments may scatter more than the phonons do.", "It's in PBEsol since we don't run r²SCAN's linear response on magnets.", "The remaining notes are on the crystal's structure and ground state.", "r²SCAN can give a metal moments that are too large, or that the real one lacks, and can choose the wrong order."], "caution": "Some of these results are doubtful; see the notes after them.", "structure": {"cell": {"a": 3.16, "c": 9.502}, "sites": [["Sc", "1a", 0, 0, 0], ["Hf", "2g", 0, 0, 0.3317], ["Co", "1d", 0.5, 0.5, 0.5], ["Co", "2h", 0.5, 0.5, 0.1752]], "relaxed_in": "r²SCAN", "starting_structure": "a calculated one from the Alexandria database"}, "values": {"resistivity_300K_microohm_cm": null}, "ground_state": {"method": "r²SCAN", "program": "dft", "energy_above_hull_meV_per_atom": 0, "magnetic_order": "ferromagnetic"}, "notes_on_the_results": {"notes": ["No value is given. PBEsol loses or turns 51% of its moments, so the response would be of another state than the ground state's. Either state may be the real one.", "The run's numbers follow all the same. They may be far off.", "The DFT code relaxed the crystal again in PBEsol, starting from the ground state's magnetic order, where its volume is 4.8% smaller. The moments within its atoms' spheres are 54% below the ground state's, and its net moment is 1.55 μB per formula unit, against the ground state's 2.14. Linear response gave its harmonic phonons and their coupling to each spin's electrons, on a mesh that stands for a supercell 12 Å wide.", "With the spins held as they came out, the Boltzmann equation gives a perfect crystal 20.0 μΩ cm from phonons at 300 K, as the inverse of its mean conductivity. It is 19.7 in the plane of a and b, and 20.6 along c. The mean free path, weighted by the current, is 6.97 nm.", "Carriers, in PBEsol: those of the majority spin have a plasma energy of 3.98 eV and 0.38 states per eV per atom, with λ = 0.37 and λ_tr = 0.40. Those of the minority have a plasma energy of 1.96 eV and 0.39 states per eV per atom, with λ = 0.32 and λ_tr = 0.40. λ_tr counts each collision by how much it turns the current.", "By Ziman's formula, each spin's conductivity goes as its plasma energy squared over λ_tr. If only phonons scatter, and no collision flips a spin, the current's spin polarisation is then +61%.", "By Drude's formula, the resistivity is scaled from the plasma energies on the Fermi surface's mesh to the converged ones. On half as many points along each axis of that mesh, it differs by up to 2%. For any spin that carries much of the current, the full mesh's density of states is within 3% of the converged one. The phonons' own mesh wasn't refined. At q = (0, 0, 0.5), q = (0.5, 0, 0.5) and q = (0.5, 0.5, 0.5) in the reciprocal axes of the cell that is given, where a distortion would double the primitive cell, the phonons are merely interpolated, so an instability there could be missed."], "on_the_method": {"known_error": "It leaves out magnons and disorder of the spins, and in our tests it gave 0.24 to 0.79 times the measured resistivities of seven magnets that are ordered at 300 K, and Fe's current a polarisation of 21%, against 77% measured in a film (arXiv:2412.20531). Those runs had passed the checks that this one failed."}}, "run_times": {"this_property": ["PBEsol single point, 2 runs (6 atoms, spin-polarised): 15 s (100 k-points) and 51 s (968 k-points) on 4 vCPUs (Intel Xeon).", "PBEsol relaxation (6 atoms, 392 k-points, spin-polarised, 6 steps): 25 s on 4 vCPUs (AMD EPYC).", "PBEsol DFPT electron–phonon coupling with its ground state and Boltzmann resistivity (6 atoms, 432 k-points, 16-point q-mesh, 8,192-point fine k- and q-mesh, spin-polarised): 19 min on 60 vCPUs (Intel Xeon).", "Together these used 19 vCPU-hours."]}}